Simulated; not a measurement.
{"formula": "Mg3CdTe4", "space_group": "P-43m", "property": "a dopant's or impurity's charge states, levels and formation energy", "of": {"defect": "interstitial As"}, "series": ["Guests between the atoms in Mg3CdTe4 (P-43m)", "As between the atoms in different crystals"], "results": {"r²SCAN+rVV10": {"method": {"name": "r²SCAN+rVV10 supercell at one k-point, searched from several starting structures in PBEsol, corrected for its size, and set against HSE06's band edges, with the energies of the states that are stable or nearly so from a larger supercell of 96 atoms", "program": "VASP 6.6.1 for the supercells and the alignment of the band edges, and our DFT code for the host's permittivities, gap in HSE06 and competing phases, with our own scripts for the search, the relaxations and the size correction", "known_error": "As it's run here, against 10 measured levels of interstitials (all in Si or Ge), this method was 0.08 eV off on average, or 7% of the gap (18% at worst), where guessing mid-gap is 27% off. Any that it didn't find in the gap (2) count as at its edge. That passed our mark. The tests of the method as it's run here weren't blind: the calculation, and our rules for which values count, were refined after results on those cases had been seen, though nothing was fitted to them. Formation energies were checked only for 8 interstitial 3d metals in Si, and were 0.43 eV (16%) from measured ones on average, and mostly too low.", "formation_energies": "They are VASP's, all lowered by 0.03 eV, which is our DFT code's difference from it on single points at a charge of +1, each with its own elements. That is because VASP's PAW files here are lighter."}, "values": {"host_band_gap_in_HSE06_eV": 2.75, "stable_charges": [3, 1, 0, -1], "transition_levels": [{"charges": "+3/+1", "above_valence_band_eV": 0.45, "below_conduction_band_eV": 2.3}, {"charges": "+1/0", "above_valence_band_eV": 1.38, "below_conduction_band_eV": 1.37}, {"charges": "0/-1", "above_valence_band_eV": 1.45, "below_conduction_band_eV": 1.31}], "formation_energy_with_fermi_level_at_valence_band_top_eV": {"+4": 1.0, "+3": 0.22, "+2": 0.86, "+1": 1.13, "0": 2.51, "-1": 3.96, "-2": 7.48, "-3": 10.1}, "formation_energy_with_fermi_level_in_mid_gap_eV": 2.5, "growth_for_these_energies": {"favours_the_defect": "most", "chemical_potentials_from_elements_at_0_K_eV": {"As": 0.0}, "in_equilibrium_with": ["elemental As"]}, "unpaired_electrons": {"+3": 0, "+1": 0, "0": 1, "-1": 0}, "capture_of_a_carrier": {"charge_before": 0, "captures": "hole", "zero_phonon_line_eV": 1.38, "relaxation_energy_eV": 1.17, "mean_phonon_energy_meV": null, "huang_rhys_factor": null, "classical_barrier_to_nonradiative_capture_eV": null, "emission_peak_if_radiative_eV": null, "emission_width_at_300_K_eV": null}}, "bader_charges": {"method": "Bader's partition of r²SCAN+rVV10's density in our DFT code, on VASP's structures and spins, in units of e. They are usually much smaller than formal charges.", "by_the_cell's_charge": {"+3": {"guest": 0.3, "nearest_neighbours": [{"element": "Te", "count": 4, "mean_charge": -0.94, "in_the_perfect_crystal": -1.36}]}, "+1": {"guest": -0.18, "nearest_neighbours": [{"element": "Cd", "count": 1, "mean_charge": 0.55, "in_the_perfect_crystal": 0.62}, {"element": "Te", "count": 2, "mean_charge": -1.01, "in_the_perfect_crystal": -1.36}]}, "0": {"guest": -0.69, "nearest_neighbours": [{"element": "Mg", "count": 2, "mean_charge": 1.61, "in_the_perfect_crystal": 1.6}, {"element": "Cd", "count": 1, "mean_charge": 0.58, "in_the_perfect_crystal": 0.62}, {"element": "Te", "count": 1, "mean_charge": -0.78, "in_the_perfect_crystal": -1.36}]}, "−1": {"guest": -1.04, "nearest_neighbours": [{"element": "Mg", "count": 2, "mean_charge": 1.62, "in_the_perfect_crystal": 1.6}, {"element": "Cd", "count": 1, "mean_charge": 0.57, "in_the_perfect_crystal": 0.62}, {"element": "Te", "count": 1, "mean_charge": -1.0, "in_the_perfect_crystal": -1.36}]}}}, "second_code": {"method": "Our DFT code repeated the stable states in r²SCAN+rVV10 as single points on VASP's structures and spins, with its own PAW files and its own energies of the elements. It then searched each for a lower electronic state, with the spin free and the atoms held. The structures, the band edges, any change in a larger supercell and any hydrogen-like estimate are taken from the first calculation, so those aren't checked.", "levels_above_valence_band": {"(+3/+1)": {"VASP_eV": 0.45, "dft_eV": 0.45, "difference_as_percent_of_the_gap": 0.0}, "(+1/0)": {"VASP_eV": 1.38, "dft_eV": 1.4, "difference_as_percent_of_the_gap": 0.6}, "(0/−1)": {"VASP_eV": 1.45, "dft_eV": 1.45, "difference_as_percent_of_the_gap": 0.1}}, "formation_energy_from_the_elements_in_mid_gap": {"VASP_eV": 2.54, "dft_eV": 2.5}, "search_by_charge": {"+3": "It found no state more than 0.05 eV lower.", "+1": "It found no state more than 0.05 eV lower.", "0": "It found no state more than 0.05 eV lower.", "−1": "It found no state more than 0.05 eV lower."}}, "g0w0": {"method": "Our DFT code ran G₀W₀ from r²SCAN, without spin–orbit coupling, on the host's own cell, with a k-mesh of 3×3×3, and on the defect's closed shells, with the supercell's 48 sites and one k-point. A closed shell's quasiparticle gives the level with the atoms held, and our own code corrects that for the cell's size, taking its charge as a point. VASP's energy of the relaxation that follows is added where an electron leaves, and subtracted where one arrives. A level that takes several electrons at once is the mean of its steps. These levels weren't converged in the cell's size or checked against measurements, and a d or f level can depend strongly on the functional from which G₀W₀ starts.", "host's_gap_eV": 3.29, "levels": {"(+3/+1)": {"r²SCAN+rVV10's_level_as_percent_of_HSE06's_gap": 16, "G₀W₀'s_level_above_its_valence_band_eV": 0.68, "as_percent_of_its_gap": 21, "steps": [{"from_charge": 3, "to_charge": 2, "G₀W₀'s_level_with_the_atoms_held_eV": 1.65, "r²SCAN+rVV10's_relaxation_energy_eV": 0.78, "change_in_a_larger_supercell_eV": 0.08, "doubt": "The guest has a host atom's site at a charge of +3 but not at +2, so this relaxation energy includes that rearrangement."}, {"from_charge": 1, "to_charge": 2, "G₀W₀'s_level_with_the_atoms_held_eV": 0.11, "r²SCAN+rVV10's_relaxation_energy_eV": 0.3, "change_in_a_larger_supercell_eV": 0.01}]}, "(+1/0)": {"r²SCAN+rVV10's_level_as_percent_of_HSE06's_gap": 50, "G₀W₀'s_level_above_its_valence_band_eV": 1.78, "as_percent_of_its_gap": 54, "steps": [{"from_charge": 1, "to_charge": 0, "G₀W₀'s_level_with_the_atoms_held_eV": 2.73, "r²SCAN+rVV10's_relaxation_energy_eV": 0.92, "change_in_a_larger_supercell_eV": -0.03}]}, "(0/−1)": {"r²SCAN+rVV10's_level_as_percent_of_HSE06's_gap": 53, "G₀W₀'s_level_above_its_valence_band_eV": 1.75, "as_percent_of_its_gap": 53, "steps": [{"from_charge": -1, "to_charge": 0, "G₀W₀'s_level_with_the_atoms_held_eV": 1.44, "r²SCAN+rVV10's_relaxation_energy_eV": 0.32}]}}}}, "HSE06": {"method": {"name": "HSE06 supercell at one k-point, with the atoms relaxed from where r²SCAN+rVV10 left them after a search in PBEsol, and corrected for its size, with r²SCAN+rVV10's changes of energy in a larger supercell of 96 atoms", "program": "Our DFT code, after the semilocal runs in VASP 6.6.1, with our own scripts for the search, the relaxations and the size correction", "known_error": "As it's run here, against 9 measured levels of interstitials (all in Si or Ge), this method was 0.13 eV off on average, or 12% of the gap (28% at worst), where guessing mid-gap is 26% off. Any that it didn't find in the gap (2) count as at its edge. That missed our pass mark, since it lacked over a fifth of the levels. It gave no value for 1 more. The tests of the method as it's run here weren't blind: the calculation, and our rules for which values count, were refined after results on those cases had been seen, though nothing was fitted to them."}, "values": {"host_band_gap_eV": 2.75, "stable_charges": [3, 1, -1], "further_charges_may_be_stable": true, "transition_levels": [{"charges": "+3/+1", "above_valence_band_eV": 0.42, "below_conduction_band_eV": 2.33}, {"charges": "+1/-1", "above_valence_band_eV": 1.42, "below_conduction_band_eV": 1.33}]}}, "DD-RSH-CAM": {"method": {"name": "DD-RSH-CAM supercell at one k-point, with the atoms relaxed from where r²SCAN+rVV10 left them after a search in PBEsol, and corrected for its size, with r²SCAN+rVV10's changes of energy in a larger supercell of 96 atoms", "program": "Our DFT code, after the semilocal runs in VASP 6.6.1, with our own scripts for the search, the relaxations and the size correction", "known_error": "As it's run here, against 9 measured levels of interstitials (all in Si or Ge), this method was 0.23 eV off on average, or 20% of the gap (54% at worst), and mostly too high, where guessing mid-gap is 26% off. Any that it didn't find in the gap (2) count as at its edge. That missed our pass mark, since it lacked over a fifth of the levels. It gave no value for 1 more. The tests of the method as it's run here weren't blind: the calculation, and our rules for which values count, were refined after results on those cases had been seen, though nothing was fitted to them."}, "values": {"host_band_gap_eV": 3.36, "stable_charges": [3, 1, -1], "further_charges_may_be_stable": true, "transition_levels": [{"charges": "+3/+1", "above_valence_band_eV": 0.69, "below_conduction_band_eV": 2.67}, {"charges": "+1/-1", "above_valence_band_eV": 1.72, "below_conduction_band_eV": 1.64}]}}}, "formation_energy_from_the_elements_in_mid_gap": {"about": "The guest comes from its element at 0 K, and any atom that it replaces returns to its own, so no compound limits their chemical potentials. The Fermi level is in the middle of HSE06's gap, and each method has its own lowest charge there. The elements have r²SCAN's structures and magnetic orders in each method, but for weak moments and moves worth under 0.05 eV, and any change that r²SCAN found in a larger supercell is added in each. Unless it's noted otherwise, the r²SCAN and rev-vdW-DF2 values are VASP's, shifted by our DFT code's difference from it on single points in r²SCAN. The HSE06 value comes from the same code and supercells as its levels, with no dispersion forces. The rev-vdW-DF2 value comes from single points in VASP on r²SCAN's structures and spins, at each charge within 0.5 eV of the lowest in r²SCAN. HSE06's and rev-vdW-DF2's formation energies haven't been checked against measurements.", "r²SCAN+rVV10": {"program": "VASP, shifted towards our DFT code", "charge": 1, "energy_eV": 2.5}, "HSE06": {"program": "our DFT code", "charge": 1, "energy_eV": 2.56, "by_charge_with_fermi_level_at_valence_band_top_eV": {"+3": 0.35, "+1": 1.18, "−1": 4.03}}, "rev-vdW-DF2": {"program": "VASP, shifted towards our DFT code", "charge": 1, "energy_eV": 2.32}, "agreement": {"on_the_sign": "they agree", "spread_eV": 0.24, "spread_as_percent_of_the_mean_size": 10}}, "explaining_quantities": {"about": "These are for the first supercell, and the charges that came out stable, except those whose energy is only an estimate. Each functional relaxes from the last one's structure, and stops once it's predicted to gain under 8 meV more (16 in r²SCAN, after its first step), so distances may be a few hundredths of an Å off its own minimum, or still the last one's. One k-point can split bonds that should be equal, by as much as 6% for a soft centre in a narrow gap, and so a splitting of that size doesn't show a real distortion. A guest's move off its site may be false too. Orbitals are Kohn–Sham ones at the supercell's one k-point, which misses the band edges, and count from that functional's own valence-band top with no correction for the cell's charge, so they aren't transition levels. The nearest atoms needn't all be bonded.", "host_band_edges_on_r²SCAN+rVV10's_structure_with_the_mean_potentials_aligned": {"r²SCAN+rVV10": {"valence_band_top_eV": 0.0, "conduction_band_bottom_eV": 2.4}, "HSE06": {"valence_band_top_eV": -0.29, "conduction_band_bottom_eV": 2.46}}, "host_static_permittivity_in_r²SCAN_principal_values": [7.9, 7.9, 7.9], "r²SCAN+rVV10": {"moments_and_shares": "within VASP's atomic spheres", "by_charge": {"+3": {"no_atom_moved_in_this_functional": true, "nearest_atoms_Å": {"Te": [2.72, 2.75, 2.87, 2.9], "Mg": [3.34]}, "largest_move_of_a_host_atom_Å": 3.26, "the_cell's_moment_μB": 0, "highest_filled_orbital": {"eV": -0.05, "percent_on_the_guest": 15}, "lowest_empty_orbital": {"eV": 1.65, "percent_on_the_guest": 48}}, "+1": {"nearest_atoms_Å": {"Cd": [2.56], "Te": [2.66, 2.67], "Mg": [3.4]}, "largest_move_of_a_host_atom_Å": 1.24, "the_cell's_moment_μB": 0, "highest_filled_orbital": {"eV": 0.36, "percent_on_the_guest": 30}, "lowest_empty_orbital": {"eV": 2.0, "percent_on_the_guest": 44}}, "0": {"nearest_atoms_Å": {"Te": [2.54], "Cd": [2.59], "Mg": [2.76, 2.79]}, "the_cell's_moment_μB": 1, "moment_on_the_guest_μB": 0.24, "highest_filled_orbital": {"eV": 0.59, "percent_on_the_guest": 27}, "lowest_empty_orbital": {"eV": 1.08, "percent_on_the_guest": 43}}, "-1": {"nearest_atoms_Å": {"Cd": [2.55], "Mg": [2.6, 2.6], "Te": [2.63]}, "largest_move_of_a_host_atom_Å": 1.43, "the_cell's_moment_μB": 0, "highest_filled_orbital": {"eV": 0.97, "percent_on_the_guest": 36}, "lowest_empty_orbital": {"eV": 3.21, "percent_on_the_guest": 5}}}}, "HSE06": {"moments_and_shares": "Hirshfeld's and Voronoi's, in our DFT code", "by_charge": {"+3": {"nearest_atoms_Å": {"Te": [2.71, 2.74, 2.87, 2.92], "Mg": [3.36]}, "largest_move_of_a_host_atom_Å": 3.27, "the_cell's_moment_μB": 0, "highest_filled_orbital": {"eV": 0.07, "percent_on_the_guest": 11}, "lowest_empty_orbital": {"eV": 2.09, "percent_on_the_guest": 42}}, "+1": {"nearest_atoms_Å": {"Cd": [2.57], "Te": [2.65, 2.66], "Mg": [3.41]}, "largest_move_of_a_host_atom_Å": 1.24, "the_cell's_moment_μB": 0, "highest_filled_orbital": {"eV": 0.36, "percent_on_the_guest": 28}, "lowest_empty_orbital": {"eV": 2.54, "percent_on_the_guest": 35}}, "-1": {"nearest_atoms_Å": {"Cd": [2.56], "Mg": [2.6, 2.6], "Te": [2.63]}, "largest_move_of_a_host_atom_Å": 1.47, "the_cell's_moment_μB": 0, "highest_filled_orbital": {"eV": 0.97, "percent_on_the_guest": 31}, "lowest_empty_orbital": {"eV": 3.65, "percent_on_the_guest": 5}}}}, "DD-RSH-CAM": {"moments_and_shares": "Hirshfeld's and Voronoi's, in our DFT code", "by_charge": {"+3": {"nearest_atoms_Å": {"Te": [2.7, 2.73, 2.87, 2.92], "Mg": [3.37]}, "largest_move_of_a_host_atom_Å": 3.26, "the_cell's_moment_μB": 0, "highest_filled_orbital": {"eV": 0.13, "percent_on_the_guest": 11}, "lowest_empty_orbital": {"eV": 2.6, "percent_on_the_guest": 41}}, "+1": {"nearest_atoms_Å": {"Cd": [2.58], "Te": [2.63, 2.64], "Mg": [3.42]}, "largest_move_of_a_host_atom_Å": 1.24, "the_cell's_moment_μB": 0, "highest_filled_orbital": {"eV": 0.4, "percent_on_the_guest": 28}, "lowest_empty_orbital": {"eV": 3.14, "percent_on_the_guest": 34}}, "-1": {"nearest_atoms_Å": {"Cd": [2.57], "Mg": [2.59, 2.6], "Te": [2.61]}, "largest_move_of_a_host_atom_Å": 1.45, "the_cell's_moment_μB": 0, "highest_filled_orbital": {"eV": 1.01, "percent_on_the_guest": 31}, "lowest_empty_orbital": {"eV": 4.28, "percent_on_the_guest": 4}}}}}, "structure": {"host": {"relaxed_in": "r²SCAN+rVV10", "relaxed_by": "our DFT code", "cell": {"a": 6.458}, "sites": [["Mg", "3c", 0, 0.5, 0.5], ["Cd", "1a", 0, 0, 0], ["Te", "4e", 0.2529, 0.2529, 0.2529]], "starting_structure": "an ordered model of a disordered alloy, made by putting other elements into a structure from the Materials Project or the Crystallography Open Database and relaxing it with the learned potential PET-OMat"}, "defect_in_r²SCAN+rVV10": {"supercell_vectors_Å": [[6.458, -6.458, 6.458], [6.458, -6.458, -6.458], [6.458, 12.917, 0.0]], "the_16_nearest_atoms_from_the_guest_by_charge_Å": {"+3": [["Te", 1.58, 1.55, 1.59], ["Te", 1.64, -1.57, -1.55], ["Te", -1.7, -1.64, 1.62], ["Te", -1.76, 1.62, -1.63], ["Mg", -3.34, -0.03, 0.01], ["Cd", -0.19, -3.12, -3.07], ["Mg", 3.22, 3.2, -0.04], ["Cd", -0.09, 3.22, 3.23], ["Mg", 3.24, 0.08, -3.22], ["Mg", 3.2, -0.06, 3.27], ["Mg", 3.22, -3.25, 0.09], ["Cd", 0.13, 3.35, -3.33], ["Mg", -3.34, -0.08, -3.37], ["Mg", -3.34, 0.02, 3.38], ["Mg", -3.36, 3.36, 0.05], ["Mg", -3.32, -3.41, -0.04]], "+1": [["Cd", 0.78, -0.78, -2.31], ["Te", -0.88, -2.34, 0.91], ["Te", 2.37, 0.87, 0.88], ["Mg", -2.29, 2.33, -0.96], ["Mg", 0.71, 2.6, 2.33], ["Te", -1.09, 1.13, -3.2], ["Mg", -2.61, -0.68, 2.37], ["Te", -0.9, 0.92, 3.86], ["Te", -4.05, 0.77, 0.5], ["Te", -0.71, 4.1, 0.49], ["Mg", -2.44, -3.82, -1.05], ["Mg", 3.86, 2.43, -1.06], ["Mg", 0.89, -4.02, 2.33], ["Mg", 4.05, -0.87, 2.35], ["Te", 2.61, -2.59, -3.05], ["Te", 2.48, -2.46, 3.95]], "0": [["Te", 1.77, 1.8, -0.28], ["Cd", -0.81, -0.8, -2.33], ["Mg", 2.37, -0.74, 1.21], ["Mg", -0.75, 2.42, 1.18], ["Te", -2.48, -2.48, -0.6], ["Te", -2.48, 0.89, 2.75], ["Te", 0.85, -2.48, 2.78], ["Mg", -3.93, -0.77, 1.03], ["Mg", -0.82, -3.95, 1.08], ["Cd", -0.78, -0.75, 4.3], ["Te", 4.0, -2.26, -0.49], ["Te", 0.9, -2.38, -3.88], ["Te", -2.34, 3.99, -0.5], ["Te", -2.41, 0.9, -3.88], ["Mg", 2.79, 2.84, -2.58], ["Te", 4.09, 0.85, 2.76]], "-1": [["Cd", -0.76, -0.75, -2.31], ["Mg", 2.23, -0.76, 1.09], ["Mg", -0.75, 2.26, 1.05], ["Te", 1.85, 1.84, -0.3], ["Te", -2.49, -2.48, -0.62], ["Te", 0.84, -2.53, 2.81], ["Te", -2.53, 0.9, 2.79], ["Mg", -3.91, -0.77, 1.03], ["Mg", -0.86, -3.94, 1.1], ["Cd", -0.82, -0.77, 4.26], ["Te", 3.98, -2.28, -0.5], ["Te", -2.35, 3.94, -0.52], ["Te", 0.87, -2.41, -3.91], ["Te", -2.45, 0.85, -3.9], ["Mg", 2.78, 2.81, -2.59], ["Te", 4.02, 0.76, 2.76]]}}}, "notes": {"on all the methods": ["Charges from +5 to −3 were calculated, in a supercell of 48 atoms whose images lie 11.2 Å apart. There, at one mean-value k-point, away from Γ, VASP relaxed 211 defect structures with PBEsol, and then, with r²SCAN+rVV10, the best at each charge that the defect held. A relaxation stops, often at its first step in the second functional, once it is predicted to gain under 4 meV more in the first or 8 meV in the second (16 after its first step), and that gain is counted. One that runs out of steps may have up to 50 meV left. The size correction (after Kumagai and Oba) uses a static permittivity of 7.9. Of the structures in PBEsol, 120 began from random places, at charges of +3, +2, +1, 0 and −1. An earlier best structure at each such charge was also relaxed further in PBEsol, towards a tolerance of 0.2 meV. Where PBEsol left other forms near the best there, the lowest few were relaxed in r²SCAN+rVV10 too. Last, 17 in PBEsol began from the best structure of a nearby charge. That stage found no clearly lower state that is counted. Since the first supercell's size can decide between close structures, one more of them, at a charge of 0, was relaxed in r²SCAN+rVV10 in a larger one too. No clearly lower state came of that.", "Only its likeliest places and some random ones were calculated, so a lower one may have been missed.", "A guest that takes a host atom's site, and leaves that atom between the others, can count as this defect too, but the search often misses such forms. The values aren't compared with those of the two as separate defects, which may cost less.", "At a charge of +3 it has in effect taken one Mg's site in the first supercell, so the atom without a site is the host's.", "Only the nearest neighbours are listed, so longer bonds may be left out.", "Every value leaves out spin–orbit coupling, which in r²SCAN+rVV10 narrows the host's gap by 0.26 eV (11%).", "The host was relaxed with its symmetry kept. On a coarser k-mesh that both codes took, VASP's gap with the supercell's PAW files differs from our DFT code's in HSE06 by −0.081 eV (−3.0%), and in DD-RSH-CAM by −0.085 eV (−2.5%). The conduction-band bottom is set by our DFT code's gap, so depths below it from VASP's cells would change by as much against VASP's own.", "DD-RSH-CAM's share of exact exchange comes from the electronic permittivity in r²SCAN, and wasn't made self-consistent. Fitted to the screening in the random-phase approximation on r²SCAN's bands, its inverse range is 1.11 Å⁻¹.", "The search can still miss a lower structure. In 91 settled defects of a random sample, twelve further random starting structures at each charge that they held lowered the least energy at some Fermi level by over 0.1 eV in 11, in r²SCAN's first supercell. The median of those falls was 0.4 eV (17% of the gap), and the largest 1.9 eV. Counting unstable charges too, 27 of 424 states fell by over 0.1 eV. This record's search had one more round than was tested there, and how often that still misses a structure wasn't measured.", "To scale any error here, 0.1 eV is 3.6% of this crystal's gap in HSE06. The tests and other runs of ours that the methods' notes cite mostly used earlier builds of the programs."], "on r²SCAN+rVV10": ["Aligned by the mean electrostatic potential, HSE06's valence-band top lies 0.29 eV below r²SCAN+rVV10's, and its conduction-band bottom 0.06 eV above r²SCAN+rVV10's, whose gap is 2.40 eV with the supercell's settings. Unless it is said below, a deep level stays put while those edges move, so its depth changes by that edge's shift.", "With r²SCAN+rVV10, VASP also relaxed the states that are stable or nearly so in a larger supercell, of 96 atoms whose images lie 15.8 Å apart, and corrected them likewise. That changed their energies by −0.08 eV at +3, 0.00 eV at +2, +0.01 eV at +1, −0.02 eV at 0 and −0.02 eV at −1. The results include those changes, while the structures and the relaxation that follows a capture are the first cell's. Any other charge takes the change of the nearest one that was repeated. Counting from the valence-band top, the first cell alone gave (+3/+1) at 0.41 eV; (+1/0) at 1.41 eV; (0/−1) at 1.45 eV.", "The level (+3/+1) takes more than one electron at once (negative U), and there the charge +2 lies 0.19 eV higher.", "At a charge of −1, it has 1 Cd at 2.55 Å, 2 Mg at 2.60 Å and 1 Te at 2.63 Å, and one Te atom has moved 1.4 Å away from it. At a charge of 0, with one unpaired electron and 77% of the atoms' spin on one As and one Te, it has 1 Te at 2.54 Å, 1 Cd at 2.59 Å and 2 Mg at 2.76 to 2.79 Å, and one Te atom has moved 1.3 Å away from it. At a charge of +1, it has 1 Cd at 2.56 Å and 2 Te at 2.67 Å, and one Cd atom has moved 1.2 Å away from it. At a charge of +3, it has 4 Te at 2.72 to 2.90 Å, and one Mg atom has moved 3.3 Å away from it.", "At a charge of −3 it or the atoms near it can rearrange, but the best such structure that was found misses being stable by 0.64 eV where it comes nearest: it has 6 Mg at 2.69 to 2.74 Å.", "At a charge of 0 the defect can capture a hole from the valence-band top, which frees 1.38 eV. The atoms then rearrange, by 27.4 amu^½ Å in mass-weighted distance, and give 1.17 eV to phonons, so the emission peaks at 0.21 eV. Of that relaxation, 0.06 eV is the correction for the cell's size, mostly for the ions' polarisation beyond it. The motion and its forces are only those within the cell. An atom moves by 1.5 Å or more, even to the nearest copy of the final structure. Any error in HSE06's gap passes into these energies. So this capture's relaxation probably includes a step from one well to another, which one pair of parabolas doesn't describe, and no phonon energy, Huang–Rhys factor, barrier or width is given. By these energies so much of what the capture frees goes to phonons that it would hardly give light, so its peak is only for information. In our tests of an earlier version of this method in GaN, emission peaks were 0.15 to 0.9 eV too low, or 4 to 26% of its gap.", "With the Fermi level at the valence-band top, the formation energy is 2.17 eV at a charge of +5. By these runs that charge is never stable, and in a larger cell the defect may not keep it.", "The size correction reaches 3.3 eV in the first supercell, so the energy at a charge of +4 and +3 is less sure. The charge 0 is stable by only 0.03 eV, which is within this method's error, so it may not be stable at all. HSE06 often makes so wide a gap too narrow, by a few tenths of an eV or, in the widest, by over 2 eV, so levels may lie further from one edge or both than is given, and one just inside the true gap may be missed. The edges' error also passes into the formation energies of charged states, and of those with a shallow or localised carrier.", "The chemical potentials rest on energies at 0 K in r²SCAN+rVV10, by our DFT code, of the elements, the host and any competing phases, each relaxed within its symmetry and searched for lower magnetic states in small cells. Those phases were picked from lists of known and predicted crystals by earlier calculations and learned potentials' estimates, so one may have been missed. Unmeasured cells that seem to be only the host with a little of the guest weren't counted."], "on HSE06": ["Our DFT code then relaxed the perfect cell and nine of the defect's structures in HSE06, on the same lattice but without dispersion forces. The perfect cell's atoms hardly moved. The valence-band top and the gap of 2.75 eV are HSE06's by our DFT code for the crystal's own cell, whose atoms were relaxed likewise, but on a k-mesh and with its symmetry kept. That hardly changed the gap.", "At each structure's end our DFT code searched for a lower electronic state, with the net spin free. The atoms were held in that search, so it can miss a state that is lower only once they have moved. For the states that count it found none more than 0.03 eV lower.", "With r²SCAN+rVV10, VASP also relaxed the states that are stable or nearly so in a larger supercell, of 96 atoms whose images lie 15.8 Å apart, and corrected them likewise. That changed their energies by −0.08 eV at +3, 0.00 eV at +2, +0.01 eV at +1, −0.02 eV at 0 and −0.02 eV at −1. HSE06 wasn't run in that cell, and its energies at those charges are given the same changes. Any other charge takes the change of the nearest one that was repeated.", "As the Fermi level rises through the gap, the defect's charge goes from +3 to +1, then −1. (+3/+1) lies 0.42 eV above the valence-band top and 2.33 eV below the conduction-band bottom. It takes more than one electron at once (negative U), and there the charge +2 lies 0.26 eV higher. (+1/−1) lies 1.42 eV above the valence-band top and 1.33 eV below the conduction-band bottom. It takes more than one electron at once, but there the charge 0 lies 0.02 eV higher, so near that a negative U isn't shown.", "Counting from the valence-band top, the study from r²SCAN+rVV10's energies, in the same gap, has (+3/+1) at 0.45 eV; (+1/0) at 1.38 eV; (0/−1) at 1.45 eV.", "At a charge of −1, it has 1 Cd at 2.56 Å, 2 Mg at 2.60 Å and 1 Te at 2.63 Å, and one Te atom has moved 1.5 Å away from it. At a charge of +1, it has 1 Cd at 2.57 Å and 2 Te at 2.65 Å, and one Cd atom has moved 1.2 Å away from it. At a charge of +3, it has 4 Te at 2.71 to 2.92 Å, and one Mg atom has moved 3.3 Å away from it.", "At a charge of −3 it can rearrange, but the best such structure that was found misses being stable by 0.69 eV where it comes nearest: it has 6 Mg at 2.69 to 2.74 Å.", "The defect's own relaxation in HSE06 gained 0.04 eV at +5, 0.02 eV at +4, 0.01 eV at +3, 0.01 eV at +2, 0.01 eV at +1, 0.01 eV at 0, 0.02 eV at −1, 0.01 eV at −2 and 0.00 eV at −3.", "The following capture's numbers are only for information, and aren't settled, since one of its two states isn't counted as stable. At a charge of −1 the defect can capture a hole from the valence-band top, which frees 1.40 eV. The atoms then move, by 3.6 amu^½ Å in mass-weighted distance, and give 0.34 eV to phonons, so the emission peaks at 1.06 eV. Of that relaxation, 0.09 eV is the correction for the cell's size, mostly for the ions' polarisation beyond it. The motion and its forces are only those within the cell. By the forces that set off that motion, the phonons' mean energy is 26 meV, and so the Huang–Rhys factor is 13. That makes the band 0.22 eV wide at half its height in the cold, and 0.33 eV at 300 K. The two states' parabolas cross 0.82 eV up, which is the classical barrier to capture without light. Any error in HSE06's gap passes into these energies. This capture is at the level (0/−1), 1.40 eV above the valence-band top and 1.35 eV below the conduction-band bottom. That isn't among the levels above, since the state at a charge of 0 misses being stable by 0.02 eV where it comes nearest. In that state, with one unpaired electron and 70% of the atoms' spin on one As and one Te, it has 1 Te at 2.55 Å, 1 Cd at 2.60 Å and 2 Mg at 2.77 to 2.81 Å, and one Te atom has moved 1.3 Å away from it.", "HSE06 often makes so wide a gap too narrow, by a few tenths of an eV or, in the widest, by over 2 eV, so levels may lie further from one edge or both than is given, and one just inside the true gap may be missed."], "on DD-RSH-CAM": ["Our DFT code then relaxed the perfect cell and nine of the defect's structures in DD-RSH-CAM, on the same lattice but without dispersion forces. The perfect cell's atoms moved by up to 0.01 Å, which gained 0.00 eV, and the defect's structures were given the same moves beforehand. The valence-band top and the gap of 3.36 eV are DD-RSH-CAM's by our DFT code for the crystal's own cell, whose atoms were relaxed likewise, but on a k-mesh and with its symmetry kept. That narrowed the gap by 0.01 eV. DD-RSH-CAM's share of exact exchange falls from 100% at short range to 18% at long range, which is the inverse of the crystal's electronic permittivity, and is half way between at 0.4 Å.", "At each structure's end our DFT code searched for a lower electronic state, with the net spin free. The atoms were held in that search, so it can miss a state that is lower only once they have moved. For the states that count it found none more than 0.03 eV lower.", "With r²SCAN+rVV10, VASP also relaxed the states that are stable or nearly so in a larger supercell, of 96 atoms whose images lie 15.8 Å apart, and corrected them likewise. That changed their energies by −0.08 eV at +3, 0.00 eV at +2, +0.01 eV at +1, −0.02 eV at 0 and −0.02 eV at −1. DD-RSH-CAM wasn't run in that cell, and its energies at those charges are given the same changes. Any other charge takes the change of the nearest one that was repeated.", "As the Fermi level rises through the gap, the defect's charge goes from +3 to +1, then −1. (+3/+1) lies 0.69 eV above the valence-band top and 2.67 eV below the conduction-band bottom. It takes more than one electron at once (negative U), and there the charge +2 lies 0.28 eV higher. (+1/−1) lies 1.72 eV above the valence-band top and 1.64 eV below the conduction-band bottom. It takes more than one electron at once, but there the charge 0 lies 0.01 eV higher, so near that a negative U isn't shown.", "Counting from the valence-band top, the study from r²SCAN+rVV10's energies, in HSE06's gap of 2.8 eV, has (+3/+1) at 0.45 eV; (+1/0) at 1.38 eV; (0/−1) at 1.45 eV. That puts (+3/+1) 2.30 eV, (+1/0) 1.37 eV and (0/−1) 1.31 eV below HSE06's conduction-band bottom.", "At a charge of −1, it has 1 Cd at 2.57 Å, 2 Mg at 2.60 Å and 1 Te at 2.61 Å, and one Te atom has moved 1.5 Å away from it. At a charge of +1, it has 1 Cd at 2.58 Å and 2 Te at 2.64 Å, and one Cd atom has moved 1.2 Å away from it. At a charge of +3, it has 4 Te at 2.70 to 2.92 Å, and one Mg atom has moved 3.3 Å away from it.", "At a charge of −3 it can rearrange, but the best such structure that was found misses being stable by 0.27 eV where it comes nearest: it has 6 Mg at 2.69 to 2.74 Å.", "The defect's own relaxation in DD-RSH-CAM gained 0.07 eV at +5, 0.02 eV at +4, 0.01 eV at +3, 0.01 eV at +2, 0.01 eV at +1, 0.01 eV at 0, 0.02 eV at −1, 0.01 eV at −2 and 0.00 eV at −3.", "The following capture's numbers are only for information, and aren't settled, since one of its two states isn't counted as stable. At a charge of −1 the defect can capture a hole from the valence-band top, which frees 1.71 eV. The atoms then move, by 3.6 amu^½ Å in mass-weighted distance, and give 0.36 eV to phonons, so the emission peaks at 1.35 eV. Of that relaxation, 0.09 eV is the correction for the cell's size, mostly for the ions' polarisation beyond it. The motion and its forces are only those within the cell. By the forces that set off that motion, the phonons' mean energy is 27 meV, and so the Huang–Rhys factor is 13. That makes the band 0.23 eV wide at half its height in the cold, and 0.33 eV at 300 K. The two states' parabolas cross 1.3 eV up, which is the classical barrier to capture without light. Any error in DD-RSH-CAM's gap passes into these energies. This capture is at the level (0/−1), 1.71 eV above the valence-band top and 1.65 eV below the conduction-band bottom. That isn't among the levels above, since the state at a charge of 0 misses being stable by 0.01 eV where it comes nearest. In that state, with one unpaired electron and 72% of the atoms' spin on one As and one Te, it has 1 Te at 2.53 Å, 1 Cd at 2.61 Å and 2 Mg at 2.78 to 2.81 Å, and one Te atom has moved 1.3 Å away from it."]}, "run_times": ["HSE06 single point, with a search for lower states, in our DFT code, 2 runs (48 to 49 atoms): 160 to 274 s each on 8 vCPUs (AMD EPYC).", "HSE06 relaxation, with a search for lower states, in our DFT code, 10 runs (48 to 49 atoms): 78 to 742 s each on 8 vCPUs (AMD EPYC, Intel Xeon).", "HSE06 band edges of the host in our DFT code (8 atoms): 6 s on 16 vCPUs (AMD EPYC).", "HSE06 relaxation of the host's own cell in our DFT code (8 atoms): 12 s on 8 vCPUs (Intel Xeon).", "HSE06 band edges of the host in our DFT code (8 atoms): 13 s on 8 vCPUs (Intel Xeon).", "DD-RSH-CAM single point, with a search for lower states, in our DFT code, 2 runs (48 to 49 atoms): 216 to 589 s each on 8 vCPUs (AMD EPYC, Intel Xeon).", "DD-RSH-CAM relaxation, with a search for lower states, in our DFT code, 10 runs (48 to 49 atoms): 153 to 1,584 s each on 8 vCPUs (AMD EPYC, Intel Xeon).", "DD-RSH-CAM band edges of the host in our DFT code (8 atoms): 9 s on 16 vCPUs (AMD EPYC).", "DD-RSH-CAM relaxation of the host's own cell in our DFT code (8 atoms): 51 s on 8 vCPUs (Intel Xeon).", "DD-RSH-CAM band edges of the host in our DFT code (8 atoms): 52 s on 8 vCPUs (Intel Xeon).", "HSE06 single point of a reference in our DFT code (2 atoms): 28 s on 8 vCPUs (AMD EPYC).", "r²SCAN+rVV10 single point, with a search for lower states, in our DFT code, 5 runs (48 to 49 atoms): 65 to 113 s each on 8 vCPUs (AMD EPYC, Intel Xeon).", "r²SCAN+rVV10 single point of a reference in our DFT code (2 atoms): 8 s on 8 vCPUs (Intel Xeon).", "G₀W₀ of the host in our DFT code (8 atoms): 9 s on 16 vCPUs (AMD EPYC).", "G₀W₀ of a doped supercell in our DFT code, 3 runs (49 atoms): 90 to 300 s each on 16 vCPUs (AMD EPYC)."]}